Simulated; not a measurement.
{"formula": "NaAg2CrCl6", "space_group": "P2_1/c", "property": "relaxed structure and formation energy", "method": {"name": "r²SCAN+U (U = 1 eV on Cr)", "program": "dft", "known_error": "On oxides and halides with a U in our tests, it missed measured formation enthalpies by 0.03 eV per atom and volumes by 1% on average. Its competing phases and elements may have used any of our builds. Put on one zero, their energies agreed within 0.13 meV per atom in nine of ten, but about one magnetic run in fifty ended in another state."}, "notes": ["A learned potential took the relaxation's first steps, and DFT finished it. No distortion of lower symmetry was looked for, except any that an order of spins or orbitals brings, so the crystal may be unstable against one.", "The hull is built from a list of measured and predicted phases of these elements, in the same method. Most of those were relaxed by a learned potential and then loosely by DFT, which in a few left the potential's cell as it was.", "The energies of the metals with a U, and of O₂, F₂ and Cl₂, each have a shift that is fitted to measured formation enthalpies.", "A label such as Cl1 counts that element's sites, in the structure's order.", "The formation energy is relative to bcc Na, fcc Ag, Cr's fitted energy and Cl₂'s fitted energy.", "Our list of phases has no other structure of this formula, so none was compared.", "In our tests on five chlorides and bromides, the gap in r²SCAN with a U was up to 1.5 eV too narrow.", "r²SCAN+U can choose the wrong magnetic order, or give one to a crystal that really has none."], "caution": "Some of these results are doubtful; see the notes after them.", "values": {"formation_energy_eV_per_atom": -1.215, "energy_above_hull_meV_per_atom": 22, "band_gap_eV": 1.9, "gap_is_direct": false, "least_direct_gap_eV": 1.93, "density_g_per_cm3": 3.83, "volume_Å3_per_atom": 21.85, "magnetic_order": "ferromagnetic", "kind_of_order_is_decided_in_this_method": false, "net_moment_μB_per_formula_unit": 3.0, "dimensions_of_bonding": 3, "is_polar": false, "nearest_neighbours_Å": {"Cr–Cl": 2.35, "Ag–Cl": 2.65, "Na–Cl": 2.69}, "neighbours": {"Na": "6 Cl (2 at 2.69, 2 at 2.80 and 2 at 2.85 Å) [NaCl₆ octahedron, angles 84 to 96°]", "Ag": "7 Cl (4 at 2.65 to 2.77 and 3 at 3.13 to 3.35 Å) [1 more Cl at 3.55 Å]", "Cr": "6 Cl (2 at 2.35, 2 at 2.37 and 2 at 2.39 Å) [CrCl₆ octahedron]", "Cl1": "1 Cr at 2.39 Å, 2 Ag at 2.65 and 2.77 Å and 1 Na at 2.85 Å", "Cl2": "1 Cr at 2.35 Å, 3 Ag (1 at 2.67, 1 at 3.25 and 1 at 3.35 Å) and 1 Na at 2.69 Å", "Cl3": "1 Cr at 2.37 Å, 2 Ag at 2.69 and 3.13 Å and 1 Na at 2.80 Å"}, "shortest_distances_of_other_pairs_Å": {"Na–Ag": 3.77, "Ag–Cr": 3.86}, "lowest_mixture_of_other_formulas": [{"formula": "AgCl", "space_group": "Fm-3m", "share_of_atoms": 0.4, "formation_energy_eV_per_atom": -0.63, "structure_is_from": "the Materials Project"}, {"formula": "CrCl3", "space_group": "R-3", "share_of_atoms": 0.4, "formation_energy_eV_per_atom": -1.42, "structure_is_from": "the Materials Project"}, {"formula": "NaCl", "space_group": "Fm-3m", "share_of_atoms": 0.2, "formation_energy_eV_per_atom": -2.086, "structure_is_from": "the Materials Project"}], "energy_above_that_mixture_meV_per_atom": 22}, "structure": {"cell": {"a": 6.609, "b": 6.784, "c": 11.729, "beta": 123.81}, "sites": [["Na", "2a", 0, 0, 0], ["Ag", "4e", 0.262, 0.0681, 0.743], ["Cr", "2d", 0.5, 0, 0.5], ["Cl", "4e", 0.1513, 0.0694, 0.2761], ["Cl", "4e", 0.2573, 0.6656, 0.0581], ["Cl", "4e", 0.4274, 0.2023, 0.0772]], "relaxed_in": "r²SCAN+U (U = 1 eV on Cr)", "before_relaxation": {"source": "a calculated one from the Alexandria database", "space_group": "P2_1/c", "cell": {"a": 6.799, "b": 6.766, "c": 11.938, "beta": 123.64}, "sites": [["Na", "2a", 0, 0, 0], ["Ag", "4e", 0.2316, 0.0392, 0.7359], ["Cr", "2d", 0.5, 0, 0.5], ["Cl", "4e", 0.1702, 0.0887, 0.2808], ["Cl", "4e", 0.2475, 0.6596, 0.0478], ["Cl", "4e", 0.44, 0.2035, 0.0824]]}}, "notes_on_the_results": {"notes": ["The lowest orders that were compared lie within 1 meV per magnetic atom of each other, so in this method the crystal would order only below about 10 K, if at all, unless other pairs of spins couple more strongly.", "Through its 6 Cl, Na shares faces with 2 Ag, edges with 2 Ag, and corners with 4 Ag and 6 Cr. Through its 7 Cl, Ag shares a face with 1 Na, edges with 1 Na, 3 Ag and 3 Cr, and corners with 2 Na, 4 Ag and 1 Cr. Through its 6 Cl, Cr shares edges with 6 Ag, and corners with 6 Na and 2 Ag.", "The magnetic order is undecided, since the lowest states are too close to rank with confidence.", "Occupations of the d shells' natural orbitals, out of 1 for each spin, with U = 1 eV on Cr: Cr, majority 0.99, 0.98 × 2, 0.38, 0.37 and minority 0.25, 0.24, 0.08 × 3.", "The band gap is indirect, from the zone-boundary point k = (0.5, 0, 0) to a point near k = (0.12, 0, −0.39). Both edges of the gap belong to the majority spin. The least direct gap within one spin lies at the zone-boundary point k = (0.5, 0, 0). Here k is in the reciprocal axes of the conventional cell."]}, "run_times": {"relaxation_and_ground_state": ["The learned potential PET-OMat, first guess at the structure, which DFT may not use (20 atoms): 13 s on 4 vCPUs (Intel Xeon).", "r²SCAN+U single point, 5 runs (20 atoms): from 16 s (18 k-points, light settings) to 58 s (24 k-points, spin-polarised) on 4 vCPUs (Intel Xeon), summing to 2.5 min.", "r²SCAN+U single point, 11 runs (spin-polarised): from 8 s (40 atoms, 9 k-points, light settings) to 80 s (40 atoms, 48 k-points) on 16 vCPUs, summing to 5.9 min.", "r²SCAN+U relaxation (20 atoms, 24 k-points, spin-polarised, 6 steps): 33 s on 16 vCPUs (Intel Xeon).", "r²SCAN+U single point with band energies, 3 runs (20 atoms, 96 k-points, spin-polarised): from 38 s (bands at 17 k-points) to 53 s (bands at 80 k-points) on 16 vCPUs (Intel Xeon), summing to 2.2 min.", "Together these used 2.5 vCPU-hours."]}}